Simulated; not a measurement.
{"material": "amorphous SiO₂/largely crystalline HfO₂ with an oxide layer of 50% Tb and 50% Zr", "family": "dipole layers between amorphous silica and largely crystalline hafnia", "design": {"dopant": "Zr", "codopant": "Tb", "share": 50}, "added_cations_1e14_per_cm2": {"Tb": 3.63, "Zr": 3.63}, "method": "Learned potentials made this structure. NEP89 quenched the two films, and PET-MAD relaxed them, and then, with every mass set to 25 u, melted the middle of the stack at 5000 K, held it at 3200 K for 4.5 ps, cooled it to 1400 K in 9 ps and then to 100 K, and relaxed it. r²SCAN in our DFT code at 500 eV (PAW, Γ point, dipole correction) then relaxed it for up to 12 steps, towards 0.12 eV/Å. Atoms tagged 0 stayed where the potentials put them, and those tagged 2 moved as one body. The undoped stacks' and crystalline oxides' values were calculated beforehand in our DFT code, with the same PAW files. A threshold shift is the vacuum step of a blank, which is the same stack with a layer of HfO₂, less this stack's. The learned potential is poor for open 4f shells, so it melted Y in place of Tb, and only the DFT relaxation tells the two apart. There Tb is trivalent, with its 4f electrons held in the core, so their levels are left out of the gap.", "check_against_measurements": "This method missed its check: for six elements, differences between mean shifts were 0.32 V off, where 0.25 was allowed and predicting no change gives 0.44. That supports a large change's direction, and not its size. The other quantities are unchecked. No measured shift was compared for Tb. No measured shift was compared for Zr.", "limits": "There is no silicon channel, gate metal or fixed charge, and the layer was put at the interface by hand. The potentials have no explicit long-range electrostatics. PET-MAD's energies favour large dipoles more than r²SCAN's do, so it probably exaggerates differences between layers. The slab's free faces can set its gap. The melt's height is fixed by an assumed volume for each oxide, which the added thickness mostly repeats.", "note": "This is one small glass. Its step scatters from glass to glass by 0.6 to 1.2 V, depending on the layer, so only the mean of many is a prediction. A state's shares are as our DFT code divides it among the atoms, and another division would give other shares.", "caution": "Some of these results are doubtful; see the notes after them.", "zero_of_the_shifts": "The blank only adds HfO₂ to HfO₂, which should shift nothing, yet its vacuum step lies 0.26 ± 0.05 V from that of the stack with no layer, for an unknown cause. So the zero of these shifts is unsure by about that much, and those from the blank were mostly more negative than the measured ones.", "threshold_shift_of_all_cells_V": {"mean": -0.348, "standard_error": 0.06, "cells": 125, "mean_from_the_stack_with_no_layer": -0.085}, "r2SCAN": {"vacuum_step_hafnia_less_silica_eV": -0.115, "slab_gap_eV": 3.974, "highest_filled_state_shares": {"O": 0.95, "Si": 0.0, "Hf": 0.05, "Zr": 0.0, "Tb": 0.0}, "lowest_empty_state_shares": {"O": 0.37, "Si": 0.03, "Hf": 0.03, "Zr": 0.53, "Tb": 0.05}, "threshold_shift_V": -0.619, "largest_force_left_eV_per_angstrom": 0.066, "dopants": {"Tb": {"effective_coordination_number": 6.13, "oxygen_bond_angstrom": 2.309, "share_of_its_oxygens_on_Si": 0.45, "share_of_its_oxygens_on_Hf": 0.59}, "Zr": {"effective_coordination_number": 4.77, "oxygen_bond_angstrom": 2.047, "share_of_its_oxygens_on_Si": 0.56, "share_of_its_oxygens_on_Hf": 0.33}}, "Si_O_Si_bridges": 39, "oxygens_on_one_Si": 18, "O_O_bonds": 0}, "structure_from_the_learned_potentials": {"cell_angstrom": [10.5, 10.5, 29.0], "elements": "O O Si O O O O O O O Si O O O Si Si O O Si Si O O Si Si O O Si O Si Si O Si Si Si Si Si O Si Si O Si O Si O O O O O Si O O O O O O Si O O O O O O O Si O O Si O O O O O O Hf Hf Hf O O O Hf O O O O O Hf O O O Hf Hf Hf O O O Hf O O O O O Hf O O O O O O O Hf O O O O Hf O Hf O O Hf Hf O O O Hf O O O O O Hf O Hf Hf Hf Hf O Hf O O O Hf O Hf Zr Tb O O O Zr O O Tb O O O Zr Tb O O O Tb O O O Zr", "tags": "1010001011010010111101101000001110001111111110101111000010000010000101112211222121112211111212222121121221212212111112122111222222211112111222211111111111111111111111", "positions_angstrom": [[8.456, 8.324, 10.103], [10.096, 2.97, 6.078], [1.306, 9.526, 11.237], [10.276, 7.886, 8.201], [8.275, 9.634, 7.557], [0.673, 5.413, 7.319], [9.384, 5.685, 10.511], [6.567, 9.819, 5.412], [1.305, 6.324, 9.729], [1.156, 2.704, 13.431], [7.968, 6.648, 6.426], [9.237, 6.017, 18.183], [10.433, 0.871, 7.622], [6.603, 4.826, 8.419], [4.043, 8.068, 10.952], [10.237, 1.318, 6.067], [4.342, 3.688, 13.314], [9.13, 1.71, 13.2], [8.473, 4.428, 14.812], [2.411, 5.521, 10.598], [8.426, 7.992, 5.571], [3.661, 2.165, 11.228], [2.763, 4.67, 17.66], [3.906, 7.888, 7.977], [5.174, 8.388, 12.056], [9.047, 0.356, 5.443], [1.273, 0.52, 8.453], [5.052, 3.951, 6.597], [8.095, 9.594, 5.945], [8.754, 8.41, 8.509], [9.892, 8.41, 15.392], [5.226, 9.136, 13.524], [3.165, 2.635, 9.736], [2.573, 0.771, 5.913], [4.541, 2.48, 7.048], [5.128, 10.182, 6.078], [3.651, 6.486, 10.977], [10.156, 2.871, 12.785], [8.224, 6.897, 10.883], [8.562, 7.153, 12.439], [6.562, 4.676, 10.035], [5.406, 7.973, 14.671], [4.914, 2.964, 11.998], [2.777, 4.203, 9.773], [1.66, 5.181, 11.996], [2.347, 10.496, 7.349], [5.332, 4.046, 10.839], [4.578, 6.407, 7.828], [9.327, 4.026, 10.072], [10.219, 3.216, 11.158], [6.812, 6.183, 10.626], [7.789, 3.671, 10.365], [7.896, 7.128, 7.996], [5.435, 1.147, 6.76], [3.135, 2.264, 6.252], [9.962, 4.317, 7.04], [1.212, 0.223, 12.303], [4.354, 2.448, 8.654], [2.32, 7.533, 7.738], [6.473, 6.124, 6.069], [8.878, 5.3, 6.316], [1.109, 0.936, 5.232], [4.384, 8.434, 9.418], [0.96, 6.769, 8.213], [9.624, 3.639, 8.487], [4.681, 8.892, 6.963], [5.628, 5.337, 7.22], [1.874, 1.827, 9.209], [3.78, 10.468, 5.154], [0.495, 8.203, 11.749], [4.647, 8.449, 17.784], [0.948, 9.977, 9.682], [5.605, 5.776, 21.836], [6.86, 2.274, 23.417], [8.106, 4.163, 18.261], [4.16, 2.243, 19.538], [8.328, 5.778, 22.022], [5.606, 2.275, 21.835], [5.568, 0.526, 23.792], [5.416, 6.95, 16.51], [5.566, 7.531, 23.791], [2.014, 9.567, 18.462], [7.165, 3.492, 14.569], [6.764, 7.603, 19.86], [0.313, 4.027, 23.784], [9.444, 7.527, 22.31], [3.288, 2.248, 15.226], [1.619, 7.516, 20.223], [8.336, 6.032, 14.871], [2.851, 7.728, 18.65], [7.029, 1.156, 17.398], [6.862, 9.273, 23.417], [3.727, 3.33, 17.569], [3.08, 2.277, 22.031], [5.608, 9.272, 21.834], [9.442, 4.027, 22.309], [0.314, 0.526, 23.784], [7.071, 4.439, 19.888], [8.33, 9.276, 22.023], [1.706, 4.558, 18.891], [4.395, 0.357, 20.291], [4.192, 7.529, 22.322], [7.097, 9.922, 18.608], [8.009, 7.525, 23.84], [2.754, 4.027, 23.844], [4.286, 7.549, 20.176], [5.566, 4.029, 23.792], [4.349, 4.141, 20.188], [8.007, 4.027, 23.836], [1.605, 9.276, 23.417], [9.817, 4.028, 19.896], [0.312, 7.526, 23.784], [4.819, 5.224, 15.579], [0.457, 1.3, 17.526], [5.616, 5.723, 19.718], [6.021, 1.362, 15.52], [0.133, 2.16, 19.355], [0.356, 5.771, 21.828], [8.572, 2.163, 18.421], [1.606, 5.774, 23.416], [6.861, 5.777, 23.417], [10.019, 0.478, 20.18], [3.822, 5.946, 17.964], [6.539, 3.22, 17.267], [9.443, 0.528, 22.311], [3.078, 9.279, 22.031], [2.754, 0.527, 23.846], [3.078, 5.778, 22.03], [0.353, 2.275, 21.829], [8.009, 0.525, 23.839], [4.194, 0.528, 22.322], [7.232, 7.985, 16.593], [8.091, 7.791, 18.412], [0.398, 9.184, 19.719], [5.506, 9.269, 19.619], [4.194, 4.029, 22.32], [6.578, 5.933, 17.861], [5.158, 3.265, 15.745], [9.233, 4.146, 16.225], [0.355, 9.272, 21.829], [8.326, 2.276, 22.023], [1.607, 2.276, 23.416], [2.752, 7.527, 23.844], [0.344, 5.916, 19.61], [2.388, 0.88, 13.82], [2.626, 1.053, 17.16], [1.168, 6.926, 17.852], [2.247, 1.874, 19.292], [6.077, 1.94, 12.418], [10.15, 10.181, 16.359], [9.679, 9.137, 18.045], [1.933, 4.812, 16.271], [2.451, 4.431, 14.147], [8.389, 0.466, 15.868], [1.503, 0.085, 15.392], [2.836, 9.046, 11.299], [7.255, 1.355, 13.908], [10.482, 6.212, 16.176], [0.989, 6.261, 14.222], [6.726, 9.854, 13.556], [4.002, 10.165, 13.741], [7.92, 8.124, 14.517], [4.998, 1.152, 18.02], [9.532, 4.272, 13.468], [9.564, 7.622, 20.132], [0.093, 6.457, 12.538]]}, "structure_after_r2SCAN": {"cell_angstrom": [10.5, 10.5, 29.0], "elements": "O O Si O O O O O O O Si O O O Si Si O O Si Si O O Si Si O O Si O Si Si O Si Si Si Si Si O Si Si O Si O Si O O O O O Si O O O O O O Si O O O O O O O Si O O Si O O O O O O Hf Hf Hf O O O Hf O O O O O Hf O O O Hf Hf Hf O O O Hf O O O O O Hf O O O O O O O Hf O O O O Hf O Hf O O Hf Hf O O O Hf O O O O O Hf O Hf Hf Hf Hf O Hf O O O Hf O Hf Zr Tb O O O Zr O O Tb O O O Zr Tb O O O Tb O O O Zr", "tags": "1010001011010010111101101000001110001111111110101111000010000010000101112211222121112211111212222121121221212212111112122111222222211112111222211111111111111111111111", "positions_angstrom": [[8.392, 8.37, 10.077], [10.096, 2.97, 6.078], [1.236, 9.577, 11.208], [10.276, 7.886, 8.201], [8.275, 9.634, 7.557], [0.673, 5.413, 7.319], [9.318, 5.748, 10.383], [6.567, 9.819, 5.412], [1.283, 6.36, 9.745], [1.107, 2.879, 13.362], [7.968, 6.648, 6.426], [8.966, 6.281, 17.98], [10.433, 0.871, 7.622], [6.603, 4.826, 8.419], [3.992, 8.105, 10.908], [10.237, 1.318, 6.067], [4.347, 3.693, 13.286], [9.101, 1.848, 13.147], [8.334, 4.562, 14.676], [2.43, 5.547, 10.558], [8.426, 7.992, 5.571], [3.594, 2.223, 11.212], [2.528, 4.891, 17.522], [3.906, 7.888, 7.977], [5.139, 8.522, 11.943], [9.047, 0.356, 5.443], [1.273, 0.52, 8.453], [5.052, 3.951, 6.597], [8.095, 9.594, 5.945], [8.754, 8.41, 8.509], [9.714, 8.592, 15.246], [5.113, 9.32, 13.386], [3.138, 2.664, 9.705], [2.573, 0.771, 5.913], [4.541, 2.48, 7.048], [5.128, 10.182, 6.078], [3.698, 6.5, 10.87], [10.11, 3.024, 12.744], [8.158, 6.927, 10.824], [8.521, 7.151, 12.367], [6.522, 4.704, 10.034], [5.163, 8.139, 14.506], [4.886, 2.988, 11.95], [2.745, 4.235, 9.702], [1.703, 5.268, 11.968], [2.347, 10.496, 7.349], [5.266, 4.091, 10.796], [4.578, 6.407, 7.828], [9.282, 4.082, 10.038], [10.215, 3.333, 11.118], [6.738, 6.224, 10.592], [7.757, 3.716, 10.381], [7.896, 7.128, 7.996], [5.435, 1.147, 6.76], [3.135, 2.264, 6.252], [9.962, 4.317, 7.04], [1.178, 0.35, 12.17], [4.354, 2.448, 8.654], [2.32, 7.533, 7.738], [6.473, 6.124, 6.069], [8.878, 5.3, 6.316], [1.109, 0.936, 5.232], [4.316, 8.525, 9.389], [0.96, 6.769, 8.213], [9.624, 3.639, 8.487], [4.681, 8.892, 6.963], [5.628, 5.337, 7.22], [1.858, 1.843, 9.184], [3.78, 10.468, 5.154], [0.302, 8.35, 11.686], [4.387, 8.691, 17.544], [0.947, 9.964, 9.633], [5.299, 6.073, 21.607], [6.554, 2.571, 23.188], [7.854, 4.43, 18.086], [3.925, 2.533, 19.361], [8.022, 6.075, 21.794], [5.3, 2.572, 21.606], [5.262, 0.822, 23.563], [5.152, 7.149, 16.326], [5.26, 7.828, 23.563], [1.753, 9.816, 18.231], [7.062, 3.612, 14.368], [6.48, 7.853, 19.615], [0.007, 4.324, 23.555], [9.138, 7.823, 22.081], [3.13, 2.429, 15.131], [1.352, 7.8, 20.016], [8.09, 6.146, 14.766], [2.584, 7.982, 18.44], [6.839, 1.392, 17.235], [6.556, 9.57, 23.188], [3.515, 3.576, 17.436], [2.774, 2.574, 21.803], [5.302, 9.568, 21.605], [9.136, 4.323, 22.08], [0.008, 0.823, 23.556], [6.785, 4.672, 19.699], [8.024, 9.572, 21.795], [1.452, 4.828, 18.74], [4.095, 0.619, 20.056], [3.886, 7.826, 22.093], [6.863, 10.151, 18.413], [7.703, 7.822, 23.611], [2.448, 4.324, 23.615], [4.006, 7.848, 19.953], [5.26, 4.326, 23.564], [4.052, 4.444, 19.974], [7.701, 4.323, 23.607], [1.299, 9.572, 23.188], [9.538, 4.313, 19.687], [0.006, 7.823, 23.556], [4.484, 5.392, 15.36], [0.23, 1.526, 17.324], [5.361, 5.982, 19.51], [5.856, 1.54, 15.352], [-0.108, 2.441, 19.149], [0.05, 6.067, 21.599], [8.344, 2.422, 18.243], [1.3, 6.071, 23.187], [6.555, 6.073, 23.188], [9.763, 0.764, 19.956], [3.555, 6.201, 17.755], [6.351, 3.459, 17.05], [9.137, 0.824, 22.082], [2.772, 9.576, 21.802], [2.448, 0.824, 23.618], [2.772, 6.075, 21.801], [0.047, 2.571, 21.601], [7.703, 0.822, 23.61], [3.888, 0.824, 22.094], [6.988, 8.172, 16.397], [7.852, 8.09, 18.213], [0.142, 9.471, 19.515], [5.228, 9.538, 19.401], [3.888, 4.326, 22.091], [6.294, 6.113, 17.64], [4.982, 3.426, 15.554], [9.081, 4.301, 16.094], [0.049, 9.569, 21.6], [8.02, 2.572, 21.794], [1.301, 2.573, 23.187], [2.446, 7.824, 23.616], [0.07, 6.19, 19.415], [2.298, 1.078, 13.691], [2.429, 1.254, 17.031], [0.905, 7.175, 17.666], [1.996, 2.149, 19.106], [6.066, 1.966, 12.254], [9.999, 10.406, 16.166], [9.44, 9.419, 17.844], [1.683, 4.994, 16.144], [2.44, 4.656, 14.104], [8.228, 0.695, 15.714], [1.368, 0.264, 15.223], [2.708, 8.939, 11.326], [7.202, 1.484, 13.827], [10.278, 6.382, 16.006], [0.907, 6.477, 14.082], [6.616, 9.999, 13.454], [3.914, 10.379, 13.544], [7.782, 8.244, 14.353], [4.819, 1.432, 17.848], [9.466, 4.438, 13.384], [9.292, 7.918, 19.909], [0.065, 6.546, 12.394]]}, "notes_on_the_results": {"known_limit": "Where our DFT code holds a lanthanide's 4f shell in the core, it uses pslibrary's PAW files with an added f projector. That projector was set by agreement with VASP, so a repeat in VASP isn't wholly independent. "}, "run_times": ["melt and quench of 2 cells with the learned potential PET-MAD, 64 runs (166 atoms): 2,493 to 5,575 s each on 4 vCPUs (AMD EPYC, Intel Xeon).", "r²SCAN relaxation in our DFT code, 127 runs (166 atoms): 112 to 939 s each on 16 vCPUs (AMD EPYC, Intel Xeon).", "HSE06 single point in our DFT code, 4 runs (166 atoms): 434 to 899 s each on 16 vCPUs (AMD EPYC, Intel Xeon)."]}